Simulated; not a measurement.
{"formula": "Ca2FeCoB2", "space_group": "P-4m2", "property": "relaxed structure and formation energy", "method": {"name": "r²SCAN+rVV10", "program": "dft", "known_error": "On layered crystals in our tests, it missed measured formation enthalpies by 0.08 eV per atom and volumes by 1.9% on average. Its competing phases and elements may have used any of our builds. Put on one zero, their energies agreed within 0.13 meV per atom in nine of ten, but about one magnetic run in fifty ended in another state."}, "notes": ["A learned potential took the relaxation's first steps, and DFT finished it. No distortion of lower symmetry was looked for, except any that an order of spins or orbitals brings, so the crystal may be unstable against one.", "The hull is built from a list of measured and predicted phases of these elements, in the same method. Most of those were relaxed by a learned potential and then loosely by DFT, which in a few left the potential's cell as it was.", "In our tests the cohesive energies of 22 transition metals missed by 0.4 eV per atom on average, and a compound carries its elements' errors in proportion.", "The states at the Fermi level are averaged over about 0.1 eV.", "Our list of phases has no other structure of this formula, so none was compared.", "r²SCAN puts the magnetic metals Cr, Fe and Co too low in energy beside many of their compounds, so one that has been made can seem unstable, most of all where that element is among its competing phases. In our tests, the formation energies of CoSb, Co₂P, Zr₂Co, HfCo₂, FeGe, FeSi and Cr₃Si lay about 0.1 to 0.2 eV per atom above measured ones, but those of Pt's alloys with Cr or Fe (CrPt₃, FePt, FePt₃ and Fe₃Pt) lay about as far below.", "r²SCAN+rVV10 can give a metal moments that are too large, or that the real one lacks, and can choose the wrong order."], "caution": "Some of these results are doubtful; see the notes after them.", "values": {"formation_energy_eV_per_atom": -0.202, "energy_above_hull_meV_per_atom": 67, "cohesive_energy_eV_per_atom": 4.69, "band_gap_eV": 0.0, "states_at_fermi_level_per_eV_per_atom": 0.56, "unenhanced_sommerfeld_coefficient_mJ_per_K2_per_mol_of_atoms": 1.33, "density_g_per_cm3": 3.44, "volume_Å3_per_atom": 17.4, "magnetic_order": "antiferromagnetic", "kind_of_order_is_decided_in_this_method": false, "net_moment_μB_per_formula_unit": 0.0, "dimensions_of_bonding": 2, "is_polar": false, "nearest_neighbours_Å": {"Co–B": 1.97, "Fe–B": 1.97, "Ca–Fe": 2.94}, "neighbours": {"Ca": "2 Fe at 2.94 Å, 2 Co at 2.94 Å, 5 B (4 at 2.97 and 1 at 3.11 Å) and 4 Ca at 3.61 Å", "Fe": "4 B at 1.97 Å, 4 Co at 2.55 Å and 4 Ca at 2.94 Å", "Co": "4 B at 1.97 Å, 4 Fe at 2.55 Å and 4 Ca at 2.94 Å", "B": "2 Fe at 1.97 Å, 2 Co at 1.97 Å and 4 Ca at 2.97 Å"}, "shortest_distances_of_other_pairs_Å": {"Fe–Fe": 3.61, "Co–Co": 3.61}, "lowest_mixture_of_other_formulas": [{"formula": "CaB4", "space_group": "P4/mbm", "share_of_atoms": 0.417, "formation_energy_eV_per_atom": -0.472, "structure_is_from": "the Materials Project"}, {"formula": "FeCo", "space_group": "Pm-3m", "share_of_atoms": 0.333, "formation_energy_eV_per_atom": -0.218, "structure_is_from": "the Materials Project"}, {"formula": "Ca", "share_of_atoms": 0.25}], "energy_above_that_mixture_meV_per_atom": 67}, "structure": {"cell": {"a": 3.606, "c": 8.026}, "sites": [["Ca", "2g", 0, 0.5, 0.2889], ["Fe", "1a", 0, 0, 0], ["Co", "1b", 0.5, 0.5, 0], ["B", "2g", 0, 0.5, 0.901]], "relaxed_in": "r²SCAN+rVV10", "before_relaxation": {"source": "a calculated one, made by putting other elements into a structure from the Materials Project or the Crystallography Open Database and relaxing it with the learned potential PET-OMat", "space_group": "P-4m2", "cell": {"a": 3.655, "c": 8.007}, "sites": [["Ca", "2g", 0, 0.5, 0.286], ["Fe", "1a", 0, 0, 0], ["Co", "1b", 0.5, 0.5, 0], ["B", "2g", 0, 0.5, 0.905]]}}, "notes_on_the_results": {"notes": ["The strongest bonds, judged by their lengths, form layers, and the shortest contact between those is Ca–Ca at 4.24 Å.", "The formation energy is relative to fcc Ca, ferromagnetic bcc Fe, ferromagnetic fcc Co (lower in r²SCAN+rVV10 than its usual form) and α-rhombohedral B.", "The magnetic order is undecided, since the lowest states are too close to rank with confidence."]}, "run_times": {"relaxation_and_ground_state": ["r²SCAN+rVV10 single point, 12 runs: from 13 s (6 atoms, 294 k-points, light settings) to 44 s (12 atoms, 150 k-points, spin-polarised, light settings) on 4 vCPUs (Intel Xeon), summing to 5.0 min.", "r²SCAN+rVV10 single point, 7 runs (spin-polarised, light settings): from 8 s (12 atoms, 150 k-points) to 51 s (24 atoms, 128 k-points) on 16 vCPUs, summing to 3.7 min.", "r²SCAN+rVV10 relaxation, 5 runs (spin-polarised): from 14 s (6 atoms, 384 k-points, 7 steps) to 79 s (6 atoms, 784 k-points, 4 steps) on 16 vCPUs, summing to 2.9 min.", "r²SCAN+rVV10 single point, 3 runs (6 atoms, spin-polarised, light settings): from 2.6 min (294 k-points) to 3.3 min (392 k-points) on 4 vCPUs (Intel Xeon), summing to 8.8 min.", "r²SCAN+rVV10 single point with band energies (12 atoms, 392 k-points, bands at 123 k-points, spin-polarised): 47 s on 16 vCPUs (Intel Xeon).", "Together these used 2.9 vCPU-hours."]}}